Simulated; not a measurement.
{"formula": "BaAg2SiTe2Se2", "space_group": "C2", "property": "relaxed structure and formation energy", "method": {"name": "r²SCAN+rVV10", "program": "dft", "known_error": "On compounds with a large volume per atom in our tests, it missed measured formation enthalpies by 0.06 eV per atom and volumes by 1.7% on average. Its competing phases and elements may have used any of our builds. Put on one zero, their energies agreed within 0.13 meV per atom in nine of ten, but about one magnetic run in fifty ended in another state."}, "notes": ["A learned potential took the relaxation's first steps, and DFT finished it. No distortion of lower symmetry was looked for, except any that an order of spins or orbitals brings, so the crystal may be unstable against one.", "The values with spin–orbit coupling rest on a further run, with no atom moved. All the others leave it out.", "The hull is built from a list of measured and predicted phases of these elements, in the same method. Most of those were relaxed by a learned potential and then loosely by DFT, which in a few left the potential's cell as it was.", "In our tests the cohesive energies of 22 transition metals missed by 0.4 eV per atom on average, and a compound carries its elements' errors in proportion.", "A label such as Ag1 counts that element's sites, in the structure's order.", "Our list of phases has no other structure of this formula, so none was compared.", "r²SCAN+rVV10 puts Cu's and Ag's filled d levels too high, so such a compound's gap is typically 0.6 to 1.1 eV too narrow, and can close."], "caution": "Some of these results are doubtful; see the notes after them.", "values": {"formation_energy_eV_per_atom": -0.76, "energy_above_hull_meV_per_atom": 39, "cohesive_energy_eV_per_atom": 3.73, "band_gap_eV": 0.49, "gap_is_direct": true, "least_direct_gap_eV": 0.49, "density_g_per_cm3": 5.8, "volume_Å3_per_atom": 28.42, "magnetic_order": "none", "formation_energy_with_spin_orbit_eV_per_atom": -0.755, "band_gap_with_spin_orbit_eV": 0.5, "least_direct_gap_with_spin_orbit_eV": 0.5, "dimensions_of_bonding": 3, "is_polar": true, "nearest_neighbours_Å": {"Si–Se": 2.27, "Si–Te": 2.52, "Ag–Se": 2.69, "Ag–Te": 2.69, "Ba–Se": 3.4}, "neighbours": {"Ag1": "2 Se at 2.69 Å (176° apart), 2 Te at 2.98 Å and 1 Ag at 3.00 Å [AgSe₂Te₂, with angles of 87, 90, 114 and 176°; 2 more Te at 3.71 Å]", "Ag2": "2 Te at 2.69 Å (162° apart), 1 Ag at 3.00 Å and 2 Se at 3.04 Å [AgTe₂Se₂, with angles of 93, 137 and 162°]", "Ba": "4 Se (2 at 3.40 and 2 at 3.42 Å) and 4 Te (2 at 3.54 and 2 at 3.59 Å) [BaSe₄Te₄ triangular dodecahedron]", "Si": "2 Se at 2.27 Å (113° apart) and 2 Te at 2.52 Å [SiSe₂Te₂ tetrahedron]", "Te": "1 Si at 2.52 Å, 2 Ag at 2.69 and 2.98 Å and 2 Ba at 3.54 and 3.59 Å", "Se": "1 Si at 2.27 Å, 2 Ag at 2.69 and 3.04 Å and 2 Ba at 3.40 and 3.42 Å"}, "shortest_distances_of_other_pairs_Å": {"Ag–Si": 3.83, "Ag–Ba": 3.93}, "lowest_mixture_of_other_formulas": [{"formula": "Ag8SiTe6", "space_group": "Pmn2_1", "share_of_atoms": 0.469, "formation_energy_eV_per_atom": -0.085, "structure_is_from": "Alexandria"}, {"formula": "Ba2SiSe4", "space_group": "P2_1/m", "share_of_atoms": 0.438, "formation_energy_eV_per_atom": -1.718, "structure_is_from": "the Materials Project"}, {"formula": "SiTe2", "space_group": "P2_1/c", "share_of_atoms": 0.094, "formation_energy_eV_per_atom": -0.082, "structure_is_by_analogy": true}], "energy_above_that_mixture_meV_per_atom": 39}, "structure": {"cell": {"a": 10.027, "b": 8.425, "c": 7.299, "beta": 132.49}, "sites": [["Ag", "2a", 0, 0, 0], ["Ag", "2a", 0, 0.3561, 0], ["Ba", "2b", 0, 0.6536, 0.5], ["Si", "2b", 0, 0.1374, 0.5], ["Te", "4c", 0.2028, 0.3061, 0.8869], ["Se", "4c", 0.1829, -0.0114, 0.4885]], "relaxed_in": "r²SCAN+rVV10", "before_relaxation": {"source": "a calculated one from the Open Quantum Materials Database", "space_group": "C2", "cell": {"a": 10.229, "b": 8.564, "c": 7.309, "beta": 132.39}, "sites": [["Ag", "2a", 0, 0, 0], ["Ag", "2a", 0, 0.3665, 0], ["Ba", "2b", 0, 0.667, 0.5], ["Si", "2b", 0, 0.1501, 0.5], ["Te", "4c", 0.1986, 0.3212, 0.884], ["Se", "4c", 0.1804, 0.0012, 0.4872]]}}, "notes_on_the_results": {"notes": ["With a gap as narrow as this crystal's, r²SCAN+rVV10 can put the wrong valley lowest, as it does in Ge.", "Through its 2 Te and 2 Se, each Ag shares edges with 4 Ba, and corners with 4 Ag (Ag–Te/Se–Ag 130 to 148°) and 4 Si. Through its 4 Te and 4 Se, Ba shares edges with 8 Ag and 2 Si, and corners with 8 Ba and 4 Si. Through its 2 Te and 2 Se, Si shares edges with 2 Ba, and corners with 8 Ag and 4 Ba.", "The formation energy is relative to fcc Ag, bcc Ba, diamond Si, trigonal Te and trigonal Se.", "No moments survive from a start with parallel spins.", "The band gap is direct, at the zone-boundary point k = (0, 1, 0). Here k is in the reciprocal axes of the conventional cell."]}, "run_times": {"relaxation_and_ground_state": ["The learned potential PET-MAD, first guess at the structure, which DFT may not use (8 atoms): 12 s on 4 vCPUs (Intel Xeon).", "r²SCAN+rVV10 single point, 3 runs (8 atoms): from 14 s (60 k-points) to 24 s (180 k-points) on 4 vCPUs (AMD EPYC), summing to 60 s.", "r²SCAN+rVV10 relaxation (8 atoms, 45 k-points, 7 steps): 34 s on 4 vCPUs (AMD EPYC).", "r²SCAN+rVV10 single point with band energies (8 atoms, 105 k-points, bands at 150 k-points): 18 s on 16 vCPUs (AMD EPYC).", "r²SCAN+rVV10 single point with band energies (8 atoms, 105 k-points, bands at 5 k-points): 20 s on 4 vCPUs (AMD EPYC).", "r²SCAN+rVV10+SOC single point with band energies (8 atoms, 60 k-points, bands at 10 k-points): 26 s on 16 vCPUs (AMD EPYC).", "Together these used 20 vCPU-minutes."]}}